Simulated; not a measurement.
{"formula": "Rb3KVCl6", "space_group": "R-3c", "property": "effective masses", "method": {"name": "r²SCAN+U+rVV10 without spin–orbit coupling or phonons, as the bare bands' conductivity masses, averaged over each edge's carriers at 300 K", "program": "The DFT code and BoltzTraP2 26.3.1"}, "notes": ["A carrier's mass is the harmonic mean over directions.", "The distance to the next band is the least at one k-point, among the states within 0.1 eV of the edge.", "The moments are held in their order, which a real crystal may have lost at 300 K. Another order, even of nearly the same energy, can halve or double a heavy mass.", "Values are capped at 50 mₑ. A heavier mass is only rough, and the interpolation's noise can make it far too light.", "These masses can depend strongly on the U, and with the same U two codes differed by a quarter in one of our tests. Real carriers in such a crystal may hop as small polarons, which are left out.", "Coordinates of k are in the reciprocal axes of the conventional cell.", "The remaining notes are on the crystal's structure and ground state.", "In our tests on five chlorides and bromides, the gap in r²SCAN with a U was up to 1.5 eV too narrow.", "r²SCAN+U+rVV10 can choose the wrong magnetic order, or give one to a crystal that really has none."], "caution": "Some of these results are doubtful; see the notes after them.", "values": {"electron_mass_mₑ": 11, "electron_masses_by_direction_mₑ": {"in the ab plane": 12, "along c": 11}, "electron_density_of_states_mass_mₑ": 8.6, "effective_density_of_conduction_states_at_300_K_per_cm3": 6.3e+20, "conduction_bottom_at": "Γ", "distance_to_the_next_conduction_band_of_its_spin_eV": 0.0, "hole_mass_mₑ": "over 50", "hole_density_of_states_mass_mₑ": 29, "effective_density_of_valence_states_at_300_K_per_cm3": 3.9e+21, "valence_top_at": "zone-boundary point k = (0.5, 0.5, 0)", "distance_to_the_next_valence_band_of_its_spin_eV": 0.0}, "structure": {"cell": {"a": 12.23, "c": 14.894}, "sites": [["Rb", "18e", 0.3709, 0, 0.25], ["K", "6a", 0, 0, 0.25], ["V", "6b", 0, 0, 0], ["Cl", "36f", 0.0241, 0.1789, 0.4006]], "relaxed_in": "r²SCAN+U+rVV10 (U = 1 eV on V)", "starting_structure": "a guess, made by putting other elements into another crystal's structure, and relaxing or resizing it with learned potentials"}, "ground_state": {"method": "r²SCAN+U+rVV10", "program": "dft", "energy_above_hull_meV_per_atom": 0, "magnetic_order": "antiferromagnetic", "kind_of_order_is_decided_in_this_method": false}, "notes_on_the_results": {"notes": ["Holes, whose edge lies at the zone-boundary point k = (0.5, 0.5, 0): 110 mₑ in all directions. Their density-of-states mass, with all bands and valleys, is 28.9 mₑ. At the edge's own wavevector, the next band of its spin lies 0.03 eV lower. Among the states within 0.1 eV of the edge, that vertical distance falls to zero.", "The remaining notes are on the crystal's structure and ground state.", "The magnetic order is undecided, since the lowest states are too close to rank with confidence. The spins lie 7.4 Å or more apart and hardly couple, so they would be paramagnetic at all but the lowest temperatures.", "The gap depends on the order: in r²SCAN+U+rVV10 and on the same k-points, another state, with a net moment of 3.0 μB per formula unit, has a gap that is 0.07 eV narrower."], "on_the_method": {"known_error": "We have no test on magnets or on bands as narrow as its electrons' and holes', whose masses depend strongly on the functional and the U, and whose real carriers often hop as small polarons."}}, "run_times": {"this_property": ["r²SCAN+U+rVV10 single point with band energies, 6 runs (22 atoms, 54 k-points, spin-polarised): from 28 s (bands at 20 k-points) to 2.2 min (bands at 320 k-points) on 16 vCPUs (Intel Xeon), summing to 7.2 min.", "BoltzTraP2, band interpolation and Boltzmann transport (22 atoms, 12 bands, 292 irreducible k-points): 9 s on 4 vCPUs (AMD EPYC).", "Together these used 1.9 vCPU-hours."]}}